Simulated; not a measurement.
{"formula": "HfZr2Pd4As4", "space_group": "Pm", "property": "plasma frequency and Fermi velocity", "method": {"name": "r²SCAN", "program": "The DFT code and BoltzTraP2 26.3.1", "known_error": "In our tests on 28 metals, its plasma frequencies missed the measured ones by 13% in the median and were mostly too high, most of all in the magnets Fe and FeSn, at 1.7 and 2.6 times the measured."}, "notes": ["BoltzTraP2 interpolated the bands from 2040 irreducible k-points. The sums over the Fermi surface are at 300 K, without spin–orbit coupling. The plasma frequency is Drude's, unscreened. All electrons are taken to have one mean free path λ, which isn't calculated. Correlations that make electrons heavier are left out."], "caution": "Some of these results are doubtful; see the notes after them.", "structure": {"cell": {"a": 6.616, "b": 3.915, "c": 7.697, "beta": 90.46}, "sites": [["Hf", "1a", 0, 0, 0], ["Zr", "1a", 0.4948, 0, 0.1314], ["Zr", "1b", 0.5741, 0.5, 0.5101], ["Pd", "1a", 0.4063, 0, 0.7582], ["Pd", "1a", 0.8936, 0, 0.3814], ["Pd", "1b", 0.1844, 0.5, 0.2595], ["Pd", "1b", 0.6774, 0.5, 0.8798], ["As", "1a", 0.2901, 0, 0.4461], ["As", "1a", 0.8148, 0, 0.6961], ["As", "1b", 0.2694, 0.5, 0.936], ["As", "1b", 0.785, 0.5, 0.194]], "relaxed_in": "r²SCAN", "starting_structure": "a calculated one from the Open Quantum Materials Database"}, "values": {"plasma_frequency_eV": 0.99, "rms_fermi_velocity_1e5_m_per_s": 2.67, "resistivity_times_mean_free_path_1e-16_ohm_m2": 144, "lowest_plasma_frequency_eV": 0.74, "highest_plasma_frequency_eV": 1.1, "resistivity_times_mean_free_path_along_best_axis_1e-16_ohm_m2": 106, "resistivity_times_mean_free_path_along_worst_axis_1e-16_ohm_m2": 272}, "ground_state": {"method": "r²SCAN", "program": "dft", "energy_above_hull_meV_per_atom": 1, "magnetic_order": "none"}, "notes_on_the_results": {"notes": ["The plasma frequency is 1.10 eV at 14° from [101], 1.08 along b and 0.74 at 6° from [10−1], with a root mean square of 0.99. On their own k-mesh, these sums have 0.095 states per eV and atom at the Fermi level.", "The resistivity times λ is 106 × 10⁻¹⁶ Ω m² along b, 131 at 19° from [101] and 272 at 10° from [10−1], with a harmonic mean of 144.", "In this method it has few carriers, whose number rests on a slight overlap of the bands, so these figures are only rough."]}, "run_times": {"this_property": ["r²SCAN single point with band energies, 8 runs (11 atoms, 216 k-points): from 20 s (bands at 105 k-points) to 69 s (bands at 1,020 k-points) on 16 vCPUs (AMD EPYC), summing to 6.3 min.", "BoltzTraP2, band interpolation and Boltzmann transport, 4 runs (11 atoms, 4 bands): from 3 s (105 irreducible k-points) to 21 s (2,040 irreducible k-points) on 4 vCPUs (AMD EPYC), summing to 32 s.", "Together these used 1.7 vCPU-hours."]}}